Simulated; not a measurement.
{"formula": "NaCeCuCl6", "space_group": "C2/c", "property": "electric field gradients and quadrupole couplings", "method": {"name": "r²SCAN+rVV10", "program": "dft", "known_error": "In our tests on 74 crystals, none a known magnet or with a U, 83 quadrupole couplings lay typically 10% from the measured ones, but small ones can be far off, and in four salts with nearly degenerate d orbitals Fe's Mössbauer splittings were mostly 1.6 to 3 times too large."}, "notes": ["The gradients are for atoms at rest. Vzz is the tensor's principal value of largest size. A coupling is the size of eQVzz/h, for the isotope's tabulated quadrupole moment Q (Stone, IAEA, INDC(NDS)-0833, 2021). A site's number counts its element's sites in the structure's order.", "Spin–orbit coupling is left out, which can move the gradients at and beside Ce. In our tests it moved some heavy elements' by next to nothing, and Bi's in Bi₂Se₃ by over half.", "The remaining notes are on the crystal's structure and ground state.", "r²SCAN leaves the 4f electron of trivalent Ce at the Fermi level, which can make an insulator a metal. A partly filled 4f shell has several states in r²SCAN, and a calculation can end in one that is up to 0.1 eV per atom above the lowest. r²SCAN binds monovalent Cu in halides too weakly against divalent Cu and the metal, by 0.3 to 0.5 eV for each Cu atom in our tests against measurement. So it makes the real CuCl, CuBr and CuI unstable, and halides with less Cu too stable.", "Without a U, r²SCAN+rVV10 can turn an insulating oxide or halide with moments into a metal.", "r²SCAN+rVV10 can give a metal moments that are too large, or that the real one lacks, and can choose the wrong order."], "caution": "Some of these results are doubtful; see the notes after them.", "values": {"sites": {"Na": {"Vzz_1e21_V_per_m2": -0.51, "asymmetry": 0.26, "isotope": "23Na", "quadrupole_coupling_size_MHz": 1.29, "highest_NQR_line_MHz": 0.653}, "Ce": {"Vzz_1e21_V_per_m2": null}, "Cu": {"Vzz_1e21_V_per_m2": -11.9, "asymmetry": 0.05, "Vzz_axis": "at 89° to its shortest bond (to Cl)", "isotope": "63Cu", "quadrupole_coupling_size_MHz": 63.3, "highest_NQR_line_MHz": 31.7}, "Cl1": {"Vzz_1e21_V_per_m2": 7.81, "asymmetry": 0.73, "isotope": "35Cl", "quadrupole_coupling_size_MHz": 15.4, "highest_NQR_line_MHz": 8.37}, "Cl2": {"Vzz_1e21_V_per_m2": -8.02, "asymmetry": 0.97, "isotope": "35Cl", "quadrupole_coupling_size_MHz": 15.8, "highest_NQR_line_MHz": 9.09}, "Cl3": {"Vzz_1e21_V_per_m2": -4.0, "asymmetry": 0.6, "isotope": "35Cl", "quadrupole_coupling_size_MHz": 7.89, "highest_NQR_line_MHz": 4.18}}}, "structure": {"cell": {"a": 6.741, "b": 11.125, "c": 12.174, "beta": 92.76}, "sites": [["Na", "4a", 0, 0, 0], ["Ce", "4e", 0, 0.3301, 0.25], ["Cu", "4e", 0, 0.6706, 0.25], ["Cl", "8f", 0.1428, 0.4791, 0.8704], ["Cl", "8f", 0.1577, 0.1793, 0.8626], ["Cl", "8f", 0.1825, 0.1679, 0.3783]], "relaxed_in": "r²SCAN+rVV10", "starting_structure": "a calculated one from the Alexandria database"}, "ground_state": {"method": "r²SCAN+rVV10", "program": "dft", "energy_above_hull_meV_per_atom": 70, "magnetic_order": "ferrimagnetic", "kind_of_order_is_decided_in_this_method": false}, "notes_on_the_results": {"notes": ["In 10²¹ V/m², Vzz comes out as +5.27 (asymmetry 0.24) at Ce. That isn't given as a value, since the f shell may be partly filled, and this calculation can't be relied on for which of its orbitals are filled.", "By Löwdin's projections, Cu's d orbitals hold 9.54 electrons, and dxy + dx²−y² − (dxz + dyz)/2 − dz² is −0.41, with z along the axis of Vzz. These counts move charge from anions to cations, so they compare only between sites with like neighbours, and to about 0.03 electron. A positive imbalance makes Vzz more positive, but uneven p orbitals, which aren't counted, often outweigh it.", "At Na, Cl1, Cl2 and Cl3, a coarser mesh of k-points may change the gradient by up to a quarter, or by 0.04 × 10²¹ V/m² where it is small.", "The gradients are those of the magnetic state, whose order, uneven filling of the orbitals or slight distortion can give a site a gradient or an asymmetry that the structure's symmetry forbids. Where it makes a site's atoms differ, the largest is given. Vzz runs from +7.57 to +7.81 at Cl1. An NQR line leaves out the hyperfine field of that order, which would split it.", "Where the asymmetry is near 1, Vzz's sign and axis say little.", "The remaining notes are on the crystal's structure and ground state.", "The crystal's relaxation began in space group P-31c with 18 atoms in the primitive cell, and didn't keep that symmetry.", "The ground state's Fermi level lies less than 0.1 eV above a gap of about 0.7 eV, with 2 electrons between them for every 18 atoms, and about 0.1 eV below a gap of about 0.8 eV, with 2 holes between them for every 18 atoms."]}, "run_times": {"this_property": ["r²SCAN+rVV10 single point with electric field gradients, with its SCF unconverged, 4 runs (36 atoms, spin-polarised): from 15 min to 1.7 h (both of those: 128 k-points) on 16 vCPUs, summing to 2.8 h.", "r²SCAN+rVV10 single point with electric field gradients, 2 runs (36 atoms, spin-polarised): 49 min (63 k-points) and 2.1 h (128 k-points) on 32 vCPUs (Intel Xeon).", "r²SCAN+rVV10 single point (36 atoms, 128 k-points, spin-polarised): 35 min on 16 vCPUs (Intel Xeon).", "Together these used 146 vCPU-hours."]}}